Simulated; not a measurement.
{"formula": "Ge2TeSe", "space_group": "R3m", "property": "shifts of the vibrations at Γ with pressure", "method": {"name": "harmonic modes at Γ, from force constants by displacements in r²SCAN+rVV10, in cells with 1% less and more volume, with the shape and atoms relaxed", "program": "The DFT code, with our own scripts for the modes and their slopes", "known_error": "In our tests on 14 insulators without moments, half of 62 measured slopes, all under 10 cm⁻¹ per GPa, were met within 0.4, and nine in ten within 1.1."}, "notes": ["A Grüneisen parameter is −d ln ν/d ln V, and a slope is that times the frequency over the bulk modulus, both at zero pressure and 0 K.", "In our tests, two codes' Grüneisen parameters differed by up to 0.15 for lines above 170 cm⁻¹, and mostly by up to 0.4 for those from 90 to 150, and none under 90 was compared. For a line near 90 cm⁻¹ that pressure softens fast, they were −5.9 and −4.4.", "Polar modes are taken at their transverse frequencies.", "The values leave out spin–orbit coupling.", "The remaining notes are on the crystal's structure and ground state.", "With spin–orbit coupling a gap in r²SCAN+rVV10 is usually too narrow, so it needn't be nearer the real one than the gap without."], "caution": "The crystal's structure or ground state is in some doubt; see the notes after the results.", "values": {"highest_mode_slope_cm-1_per_GPa": 0.8, "highest_mode_gruneisen_parameter": 0.1, "least_gruneisen_parameter_of_modes_from_50_cm-1": -0.43, "modes": [{"frequency_cm-1": 52, "symmetry": "E", "allowed_in": "Raman and infrared", "gruneisen_parameter": 3.1, "slope_cm-1_per_GPa": 6.2, "kinetic_energy_and_motion": "Ge 47%, Te 27%, Se 26%"}, {"frequency_cm-1": 70, "symmetry": "A1", "allowed_in": "Raman and infrared", "gruneisen_parameter": 4.8, "slope_cm-1_per_GPa": 12.7, "kinetic_energy_and_motion": "Ge 36%, Se 35%, Te 28%"}, {"frequency_cm-1": 149, "symmetry": "E", "allowed_in": "Raman and infrared", "gruneisen_parameter": -0.1, "slope_cm-1_per_GPa": -0.6, "kinetic_energy_and_motion": "Ge 53%, Se 42%; stretches Ge–Se"}, {"frequency_cm-1": 166, "symmetry": "E", "allowed_in": "Raman and infrared", "gruneisen_parameter": 0.2, "slope_cm-1_per_GPa": 1.0, "kinetic_energy_and_motion": "Ge 59%, Te 31%; stretches Ge–Te"}, {"frequency_cm-1": 204, "symmetry": "A1", "allowed_in": "Raman and infrared", "gruneisen_parameter": -0.43, "slope_cm-1_per_GPa": -3.3, "kinetic_energy_and_motion": "Ge 60%, Te 28%; stretches Ge–Te"}, {"frequency_cm-1": 219, "symmetry": "A1", "allowed_in": "Raman and infrared", "gruneisen_parameter": 0.1, "slope_cm-1_per_GPa": 0.8, "kinetic_energy_and_motion": "Ge 62%, Se 30%; stretches Ge–Se and Ge–Te"}], "bulk_modulus_GPa": 26, "percent_change_of_axes_for_1_percent_of_volume": {"a": 0.12, "c": 0.77}}, "measured": ["Measured on Ge2TeSe (alloy, R3m): bulk modulus 43 GPa (synchrotron powder XRD in a diamond anvil cell)."], "structure": {"cell": {"a": 3.941, "c": 23.933}, "sites": [["Ge", "3a", 0, 0, 0], ["Ge", "3a", 0, 0, 0.17], ["Te", "3a", 0, 0, 0.5681], ["Se", "3a", 0, 0, 0.3864]], "relaxed_in": "r²SCAN+rVV10", "starting_structure": "a calculated one from the Alexandria database"}, "ground_state": {"method": "r²SCAN+rVV10", "program": "dft", "energy_above_hull_meV_per_atom": 85, "magnetic_order": "none"}, "notes_on_the_results": {"notes": ["A separate calculation of its harmonic spectrum, by frozen waves, found no imaginary mode at its own wavevectors.", "The remaining notes are on the crystal's structure and ground state.", "Another structure of this formula, one from the Materials Project in space group R-3m, whose strongest bonds, judged by their lengths, form a three-dimensional network, lies 11 meV per atom below the crystal.", "In r²SCAN+rVV10, a gap as narrow as this crystal's is often half the real one, or less."]}, "run_times": {"this_property": ["r²SCAN+rVV10 relaxation in a fixed cell, 7 runs (4 atoms, 432 k-points): from 8 s (1 step) to 22 s (5 steps) on 4 vCPUs (AMD EPYC), summing to 89 s.", "r²SCAN+rVV10 finite-difference Γ-point phonons with their ground state, 4 runs (4 atoms): from 19 s (256 k-points) to 49 s (1,024 k-points) on 16 vCPUs (AMD EPYC), summing to 2.6 min.", "Together these used 48 vCPU-minutes."]}}